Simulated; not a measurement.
{"material": "amorphous SiO₂/largely crystalline HfO₂ with an oxide layer of 75% Ba and 25% Ga", "family": "dipole layers between amorphous silica and largely crystalline hafnia", "design": {"dopant": "Ba", "codopant": "Ga", "share": 25}, "added_cations_1e14_per_cm2": {"Ba": 5.44, "Ga": 1.81}, "method": "Learned potentials made this structure. NEP89 quenched the two films, and PET-MAD relaxed them, and then, with every mass set to 25 u, melted the middle of the stack at 5000 K, held it at 3200 K for 4.5 ps, cooled it to 1400 K in 9 ps and then to 100 K, and relaxed it. r²SCAN at 500 eV (PAW, Γ point, dipole correction) then relaxed it for up to 12 steps, towards 0.12 eV/Å. Atoms tagged 0 stayed where the potentials put them, and those tagged 2 moved as one body. The undoped stacks' and crystalline oxides' values were calculated beforehand in the DFT code, with the same PAW files. A threshold shift is the vacuum step of a blank, which is the same stack with a layer of HfO₂, less this stack's.", "check_against_measurements": "This method missed its check: for six elements, differences between mean shifts were 0.32 V off, where 0.25 was allowed and predicting no change gives 0.44. That supports a large change's direction, and not its size. The other quantities are unchecked. No measured shift was compared for Ba. No measured shift was compared for Ga.", "limits": "There is no silicon channel, gate metal or fixed charge, and the layer was put at the interface by hand. The potentials have no explicit long-range electrostatics. PET-MAD's energies favour large dipoles more than r²SCAN's do, so it probably exaggerates differences between layers. The slab's free faces can set its gap. The melt's height is fixed by an assumed volume for each oxide, which the added thickness mostly repeats.", "note": "This is one small glass. Its step scatters from glass to glass by 0.6 to 1.2 V, depending on the layer, so only the mean of many is a prediction. A state's shares are as the DFT code divides it among the atoms, and another division would give other shares.", "zero_of_the_shifts": "The blank only adds HfO₂ to HfO₂, which should shift nothing, yet its vacuum step lies 0.26 ± 0.05 V from that of the stack with no layer, for an unknown cause. So the zero of these shifts is unsure by about that much, and those from the blank were mostly more negative than the measured ones.", "threshold_shift_of_all_cells_V": {"mean": -0.986, "standard_error": 0.088, "cells": 128, "mean_from_the_stack_with_no_layer": -0.721}, "r2SCAN": {"vacuum_step_hafnia_less_silica_eV": -1.113, "slab_gap_eV": 3.745, "highest_filled_state_shares": {"O": 0.95, "Si": 0.02, "Hf": 0.0, "Ba": 0.02, "Ga": 0.0}, "lowest_empty_state_shares": {"O": 0.39, "Si": 0.0, "Hf": 0.61, "Ba": 0.0, "Ga": 0.0}, "threshold_shift_V": -0.527, "largest_force_left_eV_per_angstrom": 0.097, "dopants": {"Ba": {"effective_coordination_number": 5.56, "oxygen_bond_angstrom": 2.73, "share_of_its_oxygens_on_Si": 0.44, "share_of_its_oxygens_on_Hf": 0.56}, "Ga": {"effective_coordination_number": 3.96, "oxygen_bond_angstrom": 1.844, "share_of_its_oxygens_on_Si": 0.38, "share_of_its_oxygens_on_Hf": 0.62}}, "Si_O_Si_bridges": 44, "oxygens_on_one_Si": 8, "O_O_bonds": 0}, "HSE06_on_that_structure": {"vacuum_step_hafnia_less_silica_eV": -1.251, "slab_gap_eV": 4.762}, "structure_from_the_learned_potentials": {"cell_angstrom": [10.5, 10.5, 29.0], "elements": "O O Si O Si O Si O O O O Si O Si O O Si O O O O O O Si O O O O Si O O O Si Si Si O O Si O O Si O Si O O Si Si O O Si O Si Si O Si Si O O O O O O O O O O O Si O O Si Si O O Hf Hf O O O Hf Hf O O O O Hf Hf O Hf O Hf Hf O O O O O O O Hf Hf O O O O O O O O O Hf Hf O O O Hf Hf O O Hf O Hf O O O O Hf O Hf Hf O Hf Hf O O O O O Hf O Hf O O O Ba Ba O Ba O O Ba Ga Ba Ga O O O O O O Ba", "tags": "00001100111011010101000000110000100001011011001110101111010001100100101011122122111212212221211121221111211112211212122221222111222112221212122111111111111111111", "positions_angstrom": [[2.664, 7.051, 7.362], [5.564, 3.476, 7.833], [6.219, 0.589, 6.863], [2.446, 10.055, 8.773], [4.941, 4.209, 11.629], [5.88, 0.271, 10.387], [6.163, 3.412, 6.332], [1.375, 8.033, 5.329], [3.847, 10.306, 12.185], [6.72, 6.656, 9.947], [9.916, 8.258, 11.6], [8.824, 4.387, 7.15], [4.877, 5.85, 11.658], [7.938, 3.261, 11.557], [7.292, 1.156, 7.975], [0.676, 5.812, 11.116], [5.41, 6.345, 5.839], [4.11, 7.218, 9.641], [6.736, 7.254, 5.53], [0.348, 10.249, 10.088], [0.376, 8.959, 7.58], [8.032, 5.595, 7.83], [9.531, 3.603, 8.391], [0.558, 3.048, 8.413], [3.46, 4.846, 8.411], [6.916, 9.828, 6.128], [3.903, 3.652, 12.721], [8.36, 10.165, 10.282], [0.179, 8.973, 5.982], [4.008, 6.889, 5.145], [3.392, 2.081, 8.433], [5.607, 4.732, 5.515], [3.96, 3.483, 14.414], [7.649, 8.38, 6.32], [3.836, 6.4, 8.288], [9.908, 4.815, 6.01], [5.872, 1.86, 5.866], [9.691, 9.901, 11.224], [5.21, 6.528, 7.438], [1.262, 7.874, 9.751], [0.183, 4.268, 11.143], [7.77, 8.082, 7.931], [5.34, 7.099, 10.69], [9.346, 6.826, 9.562], [9.162, 8.438, 5.683], [3.307, 0.58, 7.811], [7.913, 6.797, 8.869], [10.011, 0.13, 12.584], [0.583, 3.711, 12.601], [0.934, 4.253, 5.904], [3.012, 4.668, 15.057], [4.21, 3.451, 8.697], [7.284, 0.775, 9.706], [8.501, 2.821, 12.996], [1.076, 9.29, 8.995], [5.402, 10.059, 11.872], [0.987, 2.714, 5.283], [4.551, 3.465, 10.267], [1.383, 4.032, 7.434], [1.86, 5.415, 5.271], [4.829, 0.07, 7.559], [0.924, 3.267, 10.012], [6.275, 10.434, 13.161], [2.594, 0.757, 6.356], [7.766, 3.491, 6.351], [9.063, 4.309, 10.992], [0.278, 0.039, 5.475], [2.464, 6.873, 5.742], [5.586, 8.379, 11.605], [0.528, 1.597, 7.664], [0.044, 7.179, 10.542], [1.073, 1.298, 6.134], [7.934, 0.156, 19.375], [2.659, 3.322, 19.494], [9.117, 4.954, 19.739], [2.583, 8.608, 23.434], [1.113, 8.611, 22.041], [6.523, 3.992, 11.894], [9.084, 8.619, 21.834], [2.585, 1.606, 23.434], [9.006, 8.786, 19.626], [10.386, 10.316, 20.182], [7.267, 8.294, 18.791], [1.437, 10.359, 23.855], [5.006, 5.042, 18.116], [2.584, 5.104, 23.432], [0.001, 3.357, 22.319], [2.108, 8.69, 18.569], [7.838, 5.11, 23.418], [3.882, 6.857, 23.804], [5.247, 6.859, 22.329], [3.854, 1.738, 19.685], [3.881, 10.357, 23.809], [5.096, 3.463, 20.244], [10.114, 8.607, 17.954], [4.836, 8.585, 18.131], [9.084, 1.609, 21.836], [4.702, 6.922, 16.089], [1.116, 5.107, 22.036], [5.245, 10.358, 22.331], [6.365, 3.574, 18.51], [7.417, 5.486, 18.858], [4.774, 10.278, 20.155], [2.48, 5.469, 17.863], [3.83, 8.612, 21.848], [7.442, 3.587, 16.816], [2.353, 6.712, 19.999], [2.649, 0.838, 18.382], [10.37, 3.385, 20.22], [6.359, 8.61, 22.035], [5.248, 3.358, 22.328], [3.589, 5.076, 19.649], [7.968, 3.121, 19.61], [6.362, 1.607, 22.042], [10.087, 5.31, 17.936], [0.003, 6.859, 22.317], [3.686, 8.389, 19.775], [9.134, 6.862, 23.787], [6.691, 10.356, 23.853], [7.836, 8.61, 23.42], [9.087, 5.11, 21.834], [6.041, 6.851, 17.828], [1.437, 3.359, 23.855], [9.133, 10.361, 23.797], [3.833, 1.605, 21.848], [1.448, 7.099, 16.23], [8.74, 4.993, 16.417], [8.923, 5.556, 14.401], [7.839, 1.607, 23.424], [10.499, 10.361, 22.321], [3.882, 3.354, 23.804], [6.19, 10.151, 18.404], [1.023, 10.273, 17.826], [6.362, 5.11, 22.034], [6.692, 3.362, 23.85], [1.44, 6.856, 23.85], [10.021, 6.892, 20.068], [9.132, 3.36, 23.79], [1.057, 6.927, 18.326], [3.833, 5.104, 21.848], [9.363, 1.621, 19.673], [1.115, 1.61, 22.039], [6.693, 6.86, 23.848], [6.307, 10.317, 16.512], [6.25, 6.128, 14.164], [1.615, 3.063, 16.906], [7.716, 2.179, 10.395], [4.055, 10.059, 15.222], [10.276, 1.383, 17.954], [5.505, 3.677, 14.764], [1.962, 1.365, 12.217], [9.732, 3.96, 13.85], [10.289, 8.478, 14.8], [3.059, 6.129, 16.184], [1.304, 10.166, 15.933], [4.969, 6.828, 20.121], [3.263, 2.062, 14.739], [5.447, 1.711, 18.375], [9.939, 3.479, 15.577], [7.444, 6.589, 16.408], [7.237, 1.631, 14.926]]}, "structure_after_r2SCAN": {"cell_angstrom": [10.5, 10.5, 29.0], "elements": "O O Si O Si O Si O O O O Si O Si O O Si O O O O O O Si O O O O Si O O O Si Si Si O O Si O O Si O Si O O Si Si O O Si O Si Si O Si Si O O O O O O O O O O O Si O O Si Si O O Hf Hf O O O Hf Hf O O O O Hf Hf O Hf O Hf Hf O O O O O O O Hf Hf O O O O O O O O O Hf Hf O O O Hf Hf O O Hf O Hf O O O O Hf O Hf Hf O Hf Hf O O O O O Hf O Hf O O O Ba Ba O Ba O O Ba Ga Ba Ga O O O O O O Ba", "tags": "00001100111011010101000000110000100001011011001110101111010001100100101011122122111212212221211121221111211112211212122221222111222112221212122111111111111111111", "positions_angstrom": [[2.664, 7.051, 7.362], [5.564, 3.476, 7.833], [6.219, 0.589, 6.863], [2.446, 10.055, 8.773], [5.073, 4.16, 11.585], [5.892, 0.274, 10.342], [6.163, 3.412, 6.332], [1.375, 8.033, 5.329], [3.832, 10.235, 12.089], [6.741, 6.635, 9.937], [9.946, 8.219, 11.599], [8.824, 4.387, 7.15], [4.932, 5.8, 11.648], [8.084, 3.256, 11.48], [7.292, 1.156, 7.975], [0.774, 5.81, 11.063], [5.41, 6.345, 5.839], [4.114, 7.197, 9.649], [6.736, 7.254, 5.53], [0.323, 10.236, 10.093], [0.376, 8.959, 7.58], [8.032, 5.595, 7.83], [9.531, 3.603, 8.391], [0.558, 3.048, 8.413], [3.46, 4.846, 8.411], [6.916, 9.828, 6.128], [4.111, 3.471, 12.663], [8.345, 10.096, 10.287], [0.179, 8.973, 5.982], [4.008, 6.889, 5.145], [3.392, 2.081, 8.433], [5.607, 4.732, 5.515], [4.307, 3.407, 14.334], [7.649, 8.38, 6.32], [3.836, 6.4, 8.288], [9.908, 4.815, 6.01], [5.872, 1.86, 5.866], [9.684, 9.862, 11.231], [5.21, 6.528, 7.438], [1.286, 7.884, 9.733], [0.335, 4.252, 11.084], [7.77, 8.082, 7.931], [5.355, 7.062, 10.678], [9.374, 6.814, 9.554], [9.162, 8.438, 5.683], [3.307, 0.58, 7.811], [7.937, 6.797, 8.868], [9.957, 0.076, 12.613], [0.804, 3.664, 12.501], [0.934, 4.253, 5.904], [3.295, 4.565, 14.91], [4.21, 3.451, 8.697], [7.317, 0.745, 9.69], [8.667, 2.842, 12.919], [1.071, 9.304, 8.998], [5.389, 10.03, 11.789], [0.987, 2.714, 5.283], [4.632, 3.457, 10.23], [1.383, 4.032, 7.434], [1.86, 5.415, 5.271], [4.829, 0.07, 7.559], [1.021, 3.254, 9.958], [6.252, 10.402, 13.083], [2.594, 0.757, 6.356], [7.766, 3.491, 6.351], [9.213, 4.3, 10.938], [0.278, 0.039, 5.475], [2.464, 6.873, 5.742], [5.617, 8.355, 11.565], [0.528, 1.597, 7.664], [0.086, 7.165, 10.523], [1.073, 1.298, 6.134], [8.38, 0.026, 19.141], [3.123, 3.214, 19.25], [9.573, 4.823, 19.478], [3.036, 8.489, 23.16], [1.566, 8.492, 21.766], [6.679, 4.02, 11.759], [9.537, 8.5, 21.559], [3.038, 1.487, 23.159], [9.44, 8.67, 19.376], [10.836, 10.201, 19.91], [7.688, 8.162, 18.591], [1.891, 10.24, 23.58], [5.455, 4.941, 17.857], [3.038, 4.985, 23.157], [0.454, 3.238, 22.044], [2.526, 8.608, 18.342], [8.291, 4.99, 23.144], [4.336, 6.738, 23.53], [5.7, 6.739, 22.054], [4.303, 1.614, 19.398], [4.334, 10.238, 23.535], [5.554, 3.337, 19.967], [10.524, 8.503, 17.685], [5.249, 8.499, 17.866], [9.537, 1.489, 21.562], [5.09, 6.854, 15.843], [1.569, 4.988, 21.761], [5.698, 10.239, 22.057], [6.792, 3.453, 18.234], [7.924, 5.339, 18.467], [5.211, 10.17, 19.893], [2.932, 5.401, 17.646], [4.283, 8.493, 21.574], [7.787, 3.477, 16.512], [2.806, 6.614, 19.774], [3.072, 0.735, 18.104], [10.818, 3.263, 19.935], [6.813, 8.49, 21.761], [5.702, 3.238, 22.054], [4.043, 4.972, 19.394], [8.413, 3.007, 19.322], [6.815, 1.487, 21.767], [10.55, 5.202, 17.701], [0.456, 6.739, 22.043], [4.12, 8.283, 19.517], [9.588, 6.742, 23.512], [7.145, 10.237, 23.579], [8.29, 8.49, 23.146], [9.541, 4.991, 21.559], [6.45, 6.764, 17.568], [1.89, 3.239, 23.581], [9.586, 10.242, 23.522], [4.287, 1.486, 21.573], [1.85, 7.027, 16.033], [9.085, 4.922, 16.275], [9.286, 5.557, 14.268], [8.292, 1.488, 23.15], [10.952, 10.242, 22.047], [4.335, 3.235, 23.53], [6.651, 10.022, 18.167], [1.436, 10.172, 17.55], [6.815, 4.99, 21.76], [7.146, 3.243, 23.575], [1.893, 6.736, 23.575], [10.47, 6.779, 19.811], [9.585, 3.241, 23.515], [1.498, 6.832, 18.109], [4.287, 4.985, 21.574], [9.792, 1.497, 19.412], [1.569, 1.49, 21.765], [7.147, 6.741, 23.574], [6.853, 10.092, 16.289], [6.672, 6.133, 13.91], [1.97, 3.03, 16.776], [7.83, 2.125, 10.375], [4.41, 9.83, 15.153], [10.678, 1.257, 17.687], [5.846, 3.746, 14.565], [1.977, 1.223, 12.664], [9.972, 3.922, 13.738], [10.462, 8.28, 14.77], [3.451, 6.056, 15.947], [1.664, 10.069, 15.647], [5.425, 6.721, 19.839], [3.724, 1.97, 14.788], [5.893, 1.577, 18.079], [10.293, 3.436, 15.434], [7.854, 6.586, 16.164], [7.431, 1.523, 14.719]]}, "run_times": ["melt and quench of 2 cells with the learned potential PET-MAD, 64 runs (161 atoms): 2,061 to 5,702 s each on 4 vCPUs (AMD EPYC, Intel Xeon).", "r²SCAN relaxation, 128 runs (161 atoms): 118 to 1,322 s each on 16 vCPUs (AMD EPYC, Intel Xeon).", "HSE06 single point, 4 runs (161 atoms): 533 to 965 s each on 16 vCPUs (AMD EPYC, Intel Xeon)."]}